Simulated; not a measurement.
{"material": "A free film of tetragonal (P4₂/nmc) HfO2 with (101) faces, 5 layers of cations thick, at its crystal's own lattice, with 1 × (NH3 taken up) on each face of the cell", "series": ["A free film of tetragonal (P4₂/nmc) HfO2 with (101) faces, 5 layers of cations thick, at its crystal's own lattice, with both faces ended alike. What changes is the ending.", "A free film of HfO2 with faces that come from the fluorite cube's {111}, 5 layers of cations thick, at its crystal's own lattice, with 1 × (NH3 taken up) on each face of the cell. What changes is the phase and its face.", "A free film of a compound in the phase tetragonal (P4₂/nmc) with (101) faces, 5 layers of cations thick, at its crystal's own lattice, with 1 × (NH3 taken up) on each face of the cell. What changes is the compound.", "A free film of tetragonal (P4₂/nmc) HfO2 with (101) faces, 5 layers of cations thick, at its crystal's own lattice, with n × (NH3 taken up) on each face of the cell. What changes is the number n."], "method": "Plane-wave PAW DFT in VASP 6.6.1, with static nuclei and a 600 eV cutoff, on a neutral periodic film of Hf20O40H6N2 with 14 Å of vacuum and a dipole correction. It was cut from the crystal's r²SCAN+rVV10 structure (indexed on a cell of 3.565, 3.565 and 5.157 Å at 90.0°, 90.0° and 90.0°), with a face of 7.131 × 7.212 Å at 60.4°. Energies are on a 1×2 k-mesh that is shifted off Γ. Levels are on a 2×2 one with Γ, which can miss a band's edge, and so are HSE06's energies, as differences from r²SCAN+rVV10's. One-shot HSE06 is HSE06's energy and levels on r²SCAN+rVV10's orbitals, without self-consistency. There is no vibrational energy, substrate or electrode. The learned potential PET-MAD, with an electrostatic term of ours, relaxed 483 arrangements of a face on 1 cut of the crystal, with the inside held, and then 48 whole films. With its steps, r²SCAN+rVV10 relaxed 4 structures, and this is the lowest that keeps the phase. The others ended +0.40, +0.40 and -0.68 eV from it. No larger cell was searched, and no other phase unless the film fell into it. Every atom was free, with no symmetry. The other functionals' values are single points on that structure and on its crystal's. By our own marks, a film keeps its phase if at most a twentieth of its middle layers' bonds break, as few are new, and as vectors they lie within 0.3 Å of the crystal's on average, and keep 40% of the differences between their lengths. A bond that moves by over 1.2 Å counts as broken.", "known_errors": ["r²SCAN+rVV10's adsorption energies of water, with no vibrations, against 10 heats measured on oxides' powders: 39% off on average (our mark is 25%), and 10 are too large in size; the changes between them are 59% off (mark 50%), and 26 of 33 go the right way. This missed our marks.", "r²SCAN+rVV10's adsorption energies of water and ammonia, with no vibrations, against 6 from thermal desorption off single faces of TiO2 and MgO: 24% off on average (our mark is 25%), and 5 are too large in size; the changes between them are 40% off (mark 50%), and 6 of 6 go the right way. This met our marks.", "r²SCAN+rVV10's surface energies with water, against 7 measured on powders: 62% off on average (our mark is 25%), and 0 are too large in size; the changes between them are 92% off (mark 50%), and 13 of 17 go the right way. This missed our marks.", "The crystals' ionisation energies in HSE06, one-shot or self-consistent, against 9 from photoemission on oxides and GaN: 7% off on average (our mark is 10%), and 3 are too large in size; the changes between them are 71% off (mark 50%), and 24 of 27 go the right way. This missed our marks.", "A search with twice the effort, from another seed, found a lower form, by over 0.02 J/m², in 3 of 34 films with an ending or moved ions that keep their phase. The largest gain was 0.09 J/m², or 8% of their mean surface energy.", "The records give the forms so found, but a film with no such start may have missed as much.", "With hydrogen on the faces, the levels depend on which of several nearly tied arrangements is lowest. In 33 of our first 94 watered films with several forms, those within 0.1 eV of each other differed by over 0.5 eV in the vacuum's step, and by up to 1.9 eV, or 30% of an ionisation energy.", "In PBEsol, Quantum ESPRESSO's energies for each area differ from VASP's by 1.1% on average, in 82 of our bare films.", "On average over the 348 of our bare HfO2 films that had both, one-shot HSE06 differs from self-consistent HSE06 by 0.3% in the energy for each area, +0.05 eV (+0.6%) in the ionisation energy and +0.13 eV (+2.5%) in the gap.", "Another code, our DFT code, with its own PAW files, puts the polar, antipolar and tetragonal crystals' r²SCAN+rVV10 energies over the monoclinic's within 2.1 meV per cation of VASP's, and within 3.5%."], "doubts": ["Some of these results are doubtful; see the notes after them."], "thickness_at_the_crystal's_density_nm": 1.47, "r²SCAN+rVV10_phase": "Of the 64 bonds that its middle has as cut, it has broken 0, and it has made 0 new. As vectors they lie 0.09 Å from the crystal's, and have 98% of the differences between their lengths. The coordination there is 6.8. So it keeps its phase. It is only metastable, as another film that was found lies 0.68 eV a cell (34 meV per cation) lower in r²SCAN+rVV10, at the same lattice. Of the 64 bonds that that one's middle has as cut, it has broken 8, and it has made 0 new. As vectors they lie 0.49 Å from the crystal's, and have 122% of the differences between their lengths. The coordination there is 6.6. So it has left its phase, as it was cut. Of the compound's crystals that we calculated, each turned and strained to fit, the nearest to its middle is polar orthorhombic (Pca2₁), with the atoms a root-mean-square 0.07 Å off, and the next is rhombohedral (R3), at 0.25 Å.", "energies": {"about": "The film's energy over that of its crystal and the gases, for the area of its two faces, so it's their mean. The cell takes up 2 NH3, as free molecules at 0 K.", "surface_energy_J_per_m2": {"r²SCAN+rVV10": 1.044, "r²SCAN": 0.847, "PBEsol": 0.761, "LDA": 0.874, "one-shot HSE06": 0.766, "spread_as_percent_of_the_main_value": 27}, "the_compound's_usual_phase": "monoclinic (P2₁/c)", "the_film's_energy_over_that_phase's_crystal_and_the_gases_meV_per_cation": {"r²SCAN+rVV10": 419.2, "r²SCAN": 384.0, "PBEsol": 347.2, "LDA": 358.3, "one-shot HSE06": 369.2}, "its_own_crystal's_part_of_that_meV_per_cation": {"r²SCAN+rVV10": 127.8, "r²SCAN": 147.5, "PBEsol": 134.8, "LDA": 114.6, "one-shot HSE06": 155.5}, "coverage": "2.24 × (NH3 taken up) per nm²", "energy_of_the_change_from_the_bare_film_eV": {"for": "each (NH3 taken up)", "r²SCAN+rVV10": -1.43, "r²SCAN": -1.307, "PBEsol": -1.34, "LDA": -1.685, "one-shot HSE06": -1.218, "methods_agree_on_the_sign": "yes"}}, "r²SCAN+rVV10_stress": {"about": "The film's stress beyond its crystal's, as the mean of its two faces. It's positive where a face would shrink, and x is along the cell's first axis.", "surface_stress_N_per_m": {"xx": 2.78, "yy": 2.37, "xy": 2.02}}, "levels_eV": {"the_top's_vacuum_over_the_bottom's": {"r²SCAN+rVV10": 0.0, "r²SCAN": 0.0, "PBEsol": 0.0, "LDA": 0.0}, "about_the_edges": "Against the vacuum beside each face. The film's own edges are its last filled and first empty levels, wherever in the film they lie. The crystal's edges are those of the bulk, placed by the mean potential at the middle layers' cations, so they leave out surface states and confinement.", "the_film's_own_edges": {"r²SCAN+rVV10": {"top": {"ionisation_energy": 5.77, "electron_affinity": 1.01}, "bottom": {"ionisation_energy": 5.77, "electron_affinity": 1.01}, "gap": 4.76}, "one-shot HSE06": {"top": {"ionisation_energy": 6.52, "electron_affinity": 0.56}, "bottom": {"ionisation_energy": 6.52, "electron_affinity": 0.56}, "gap": 5.96}}, "the_crystal's_edges": {"r²SCAN+rVV10": {"top": {"ionisation_energy": 6.29, "electron_affinity": 1.11}, "bottom": {"ionisation_energy": 6.29, "electron_affinity": 1.11}, "gap": 5.18}, "one-shot HSE06": {"top": {"ionisation_energy": 7.0, "electron_affinity": 0.65}, "bottom": {"ionisation_energy": 7.0, "electron_affinity": 0.65}, "gap": 6.35}}, "change_in_the_crystal's_ionisation_energy_from_the_bare_film_as_the_faces'_mean": {"r²SCAN+rVV10": -1.39, "one-shot HSE06": -1.38, "methods_agree_on_the_sign": "yes"}}, "r²SCAN+rVV10_structure": {"about": "Coordinations are Hoppe's effective ones, with their weighted bond lengths. An anion's charge is Bader's, with its hydrogens'. A face's anions are those down to 1.2 Å under its outer layer of cations.", "space_group_within_0.05_A": "P-1", "its_cut_leaves_two_like_faces": true, "the_crystal": {"coordination": 6.8, "bond_A": 2.143, "bader_charge_e": 2.68, "anions": ["8 O on 4 cations at 2.21 Å, -1.34 e"]}, "layers_of_cations_from_the_top": {"coordination": [5.9, 6.7, 6.8, 6.7, 6.0], "bond_A": [2.124, 2.134, 2.143, 2.134, 2.124], "bader_charge_e": [2.64, 2.67, 2.67, 2.67, 2.64]}, "spacings_between_them_A": [2.913, 2.932, 2.932, 2.913], "their_changes_from_the_crystal's_percent": [-0.7, 0.0, 0.0, -0.7], "each_face's_anions_and_any_foreign_ones_inside": {"top": ["1 NH3 on 1 cation at 2.30 Å, +0.08 e", "2 O on 2 cations at 2.05 Å, -1.31 e", "3 O on 3 cations at 2.14 Å, -1.34 e", "3 O on 4 cations at 2.21 Å, -1.34 e"], "bottom": ["1 NH3 on 1 cation at 2.30 Å, +0.08 e", "2 O on 2 cations at 2.05 Å, -1.31 e", "3 O on 3 cations at 2.14 Å, -1.34 e", "3 O on 4 cations at 2.21 Å, -1.34 e"]}, "cell_A": [[7.131, 0.0, 0.0], [3.565, 6.269, 0.0], [0.0, 0.0, 31.1]], "fractional_positions": {"H": "0.7776 0.3070 0.7757; 0.7938 0.5285 0.7747; 0.5660 0.5361 0.7579; 0.8572 0.1133 0.2422; 0.6296 0.1205 0.2253; 0.6454 0.3422 0.2243", "N": "0.7329 0.4450 0.7597; 0.6902 0.2043 0.2403", "O": "0.3443 0.6569 0.7227; 0.4825 0.0347 0.7148; 0.9431 0.6173 0.7123; 0.9605 0.0717 0.7082; 0.5951 0.3079 0.6712; 0.1330 0.2692 0.6691; 0.6119 0.7061 0.6621; 0.1191 0.7465 0.6553; 0.7315 0.9618 0.6261; 0.2783 0.9473 0.6200; 0.8210 0.3777 0.6151; 0.3037 0.3969 0.6132; 0.9371 0.6244 0.5753; 0.4569 0.6031 0.5747; 0.9600 0.0469 0.5671; 0.4727 0.0522 0.5656; 0.1054 0.2785 0.5289; 0.6112 0.2748 0.5281; 0.1512 0.7056 0.5189; 0.6394 0.7158 0.5182; 0.7834 0.9337 0.4818; 0.2717 0.9439 0.4811; 0.8117 0.3747 0.4719; 0.3179 0.3710 0.4711; 0.9503 0.5972 0.4344; 0.4631 0.6027 0.4329; 0.9658 0.0466 0.4253; 0.4857 0.0250 0.4247; 0.1192 0.2525 0.3868; 0.6019 0.2718 0.3849; 0.1447 0.7022 0.3801; 0.6918 0.6876 0.3739; 0.3038 0.9029 0.3447; 0.8113 0.9436 0.3379; 0.2898 0.3804 0.3309; 0.8278 0.3418 0.3288; 0.4624 0.5778 0.2918; 0.4799 0.0322 0.2877; 0.9404 0.6151 0.2852; 0.0789 0.9927 0.2773", "Hf": "0.7801 0.9292 0.6900; 0.2924 0.9187 0.6883; 0.8210 0.4054 0.6877; 0.2688 0.4672 0.6858; 0.6226 0.7552 0.5963; 0.6287 0.2508 0.5957; 0.1360 0.2473 0.5946; 0.1389 0.7445 0.5904; 0.9532 0.0805 0.5006; 0.9583 0.5771 0.5004; 0.4644 0.0725 0.4996; 0.4696 0.5689 0.4994; 0.2838 0.9051 0.4096; 0.2869 0.4021 0.4053; 0.7941 0.3988 0.4043; 0.8003 0.8943 0.4037; 0.1542 0.1823 0.3142; 0.6018 0.2441 0.3123; 0.1306 0.7309 0.3117; 0.6429 0.7201 0.3100"}}, "notes_on_the_results": {"doubts": ["Any faces with which it leaves its phase are passed over, so its faces needn't be those that it has at other thicknesses.", "The bare film that its change counts from is only metastable, 0.09 J/m² over one that has left the phase, in r²SCAN+rVV10.", "No barrier towards the lower film was calculated, so this one may only rest on a shoulder on the way there."]}, "run_times": ["a crystal's r²SCAN+rVV10 relaxation in VASP, with steps from PET-MAD, 6 runs (12 atoms): 264 to 519 s each on 8 vCPUs (AMD EPYC).", "a search of the faces with the learned potential PET-MAD, 5 runs (60 to 68 atoms): 212 to 552 s each on 16 vCPUs (AMD EPYC, Intel Xeon).", "a film's r²SCAN+rVV10 relaxation in VASP, with steps from PET-MAD, 7 runs (60 to 68 atoms): 738 to 2,002 s each on 16 vCPUs (AMD EPYC, Intel Xeon).", "relaxations with the learned potential PET-MAD, 2 runs (60 to 68 atoms): 65 to 77 s each on 8 vCPUs (AMD EPYC).", "a film's single points in VASP, in r²SCAN+rVV10, r²SCAN, PBEsol and the LDA, with Bader's charges by critic2, 2 runs (60 to 68 atoms): 1,176 to 1,496 s each on 16 vCPUs (AMD EPYC).", "a film's one-shot HSE06 single point in VASP, after one in r²SCAN+rVV10, 2 runs (60 to 68 atoms): 1,180 to 2,862 s each on 16 vCPUs (AMD EPYC).", "a crystal's single points in VASP, in r²SCAN+rVV10, r²SCAN, PBEsol and the LDA, with Bader's charges by critic2, 2 runs (12 atoms): 244 to 288 s each on 8 vCPUs (AMD EPYC).", "a crystal's one-shot HSE06 single point in VASP, after one in r²SCAN+rVV10, 3 runs (12 atoms): 135 to 234 s each on 8 vCPUs (AMD EPYC).", "a crystal's r²SCAN+rVV10 relaxation in VASP, with steps from PET-MAD, 3 runs (12 to 24 atoms): 415 to 482 s each on 16 vCPUs (AMD EPYC).", "a crystal's single points in VASP, in r²SCAN+rVV10, r²SCAN, PBEsol and the LDA, with Bader's charges by critic2 (12 atoms): 176 s on 16 vCPUs (AMD EPYC).", "a molecule's r²SCAN+rVV10 relaxation in VASP, and its single points in the other functionals (4 atoms): 344 s on 16 vCPUs (Intel Xeon)."]}